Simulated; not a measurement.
{"formula": "ZrNb2Rh5", "space_group": "Pbam", "property": "optical response and colour of a metal", "method": {"name": "r²SCAN", "program": "dft", "known_error": "In our tests on 21 metals, its reflectance near 633 nm missed the measured one by 4 percentage points in the median, but by 19 to 28 in copper, TiN and AuAl₂, and in an earlier test by 38 in VN."}, "notes": ["The spectrum is that of independent particles, without local fields or spin–orbit coupling. The free electrons' damping isn't calculated, but taken as 0.1 eV. The transitions between bands are smeared by 0.1 eV, and their lifetimes, which would smooth peaks and dips, are left out.", "A reflectance is a flat surface's at normal incidence, and the colour is that of its mirror reflection in daylight. They and ε are means over polarisations. The film is free-standing and has that mean ε, and the sunlight is AM1.5G. The sphere is far smaller than the wavelength, and a value for a range is a mean over photon energy. The dip is the lowest clear local minimum from 390 to 750 nm, and its place is only rough.", "The lowest plasmon is taken as the first energy at which ε₁ rises through zero with an ε₂ under 2, or under 5 if that zero is sharp. The strongest peak of energy loss can lie far higher. Over 8 eV ε₁ often grazes zero, so the plasmon can be many eV wide, and another zero could have counted. Its energy hasn't been tested against measurement."], "values": {"unscreened_plasma_energy_of_free_electrons_eV": 3.04, "least_unscreened_plasma_energy_over_polarisations_eV": 2.67, "polarisation_of_plasmon_and_onset": "along c", "lowest_plasmon_eV": 10.53, "interband_onset_eV": null, "reflectance_percent": {"450 nm": 59, "550 nm": 56, "633 nm": 59, "650 nm": 59}, "permittivity_at_633_nm": {"ε1": 4.0, "ε2": 31}, "dip_in_reflectance": {"wavelength_nm": 550, "reflectance_percent": 56}, "interband_ε2": {"0.5 eV": 83, "0.75 eV": 49, "1 eV": 40, "1.25 eV": 41, "1.5 eV": 40, "2 eV": 30, "3 eV": 27, "5 eV": 13}, "colour_CIELAB": {"L*": 80, "a*": 2, "b*": -2, "C*": 3}, "sunlight_absorbed_by_an_opaque_piece_percent": 39, "daylight_through_a_10_nm_film_percent": 15, "width_of_hyperbolic_range_eV": 0.0, "absorption_of_a_small_sphere_in_water_um2_per_um3": {"400 to 700 nm": 8.4, "700 to 1350 nm": 3.2}, "mean_interband_ε2_from_800_to_2500_nm": 47}, "structure": {"cell": {"a": 5.587, "b": 11.143, "c": 4.04}, "sites": [["Zr", "2a", 0, 0, 0], ["Nb", "4h", 0.1807, 0.354, 0.5], ["Rh", "2c", 0, 0.5, 0], ["Rh", "4g", 0.0474, 0.7508, 0], ["Rh", "4h", 0.2182, 0.1184, 0.5]], "relaxed_in": "r²SCAN", "starting_structure": "a calculated one from the Alexandria database"}, "ground_state": {"method": "r²SCAN", "program": "dft", "energy_above_hull_meV_per_atom": 86, "magnetic_order": "none"}, "notes_on_the_results": {"notes": ["The free electrons' plasma energy is 3.04 eV (3.1 along a, 2.7 along b and 3.3 along c). The plasmon is given for light polarised along c, where the crystal conducts best. That polarisation's ε₁ first rises through zero at 0.93 eV, but with an ε₂ of 39 that is too damped to count as a plasmon. The lowest zero that is sharp, or has little loss, is the plasmon at 10.53 eV.", "For light polarised along c, the ε₂ of the transitions between bands is already over 1 at 0.3 eV, the lowest energy that is looked at, so no onset is given. A clear window, in which it stays under 1 just above the plasmon, is looked for only where the plasmon lies under 5 eV.", "At 633 nm, by axis, ε is 4.2 + 29i along a, 8.6 + 29i along b and −0.91 + 35i along c. Depending on the polarisation, it reflects 57% along a, 56% along b and 63% along c, a contrast of 6 points by the unrounded values.", "The absorption of a small sphere of it in water has no strong, clear peak between 0.5 and 5 eV, but rises to 39 μm² per μm³ by 5 eV. The sphere's plasmon needs ε₁ near −3.5 and a small ε₂.", "From 2.64 eV to 3.25 eV, ε₁ is negative for one polarisation and positive for another, and that is the widest of several such stretches. But to count as hyperbolic it has to be larger in size than ε₂ in both, and no such range is 0.05 eV wide. Within that stretch it comes nearest at 2.89 eV, where ε is 5.2 + 27i along a, 1.9 + 27i along b and −5.5 + 29i along c."]}, "run_times": {"this_property": ["r²SCAN single point with independent-particle optics (16 atoms, 240 k-points, 120-point k-mesh for the optics, 282 bands, k·p interpolation between the k-points): 7.8 min on 4 vCPUs (Intel Xeon)."]}}